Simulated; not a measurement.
{"material": "La2RhIn8", "space_group": "P4/mmm (123)", "method": "Plane-wave PAW DFT in our DFT code, on a perfect, fully ordered crystal, which may really be disordered, or stable only at another pressure or temperature. The main method, r²SCAN, relaxed it at 0 K within its space group, and searched its primitive cell for a lower electronic or magnetic state. Its Fermi surface is in r²SCAN, PBEsol, LAK (the meta-GGA of Lebeda, Aschebrock and Kümmel), HSE06 and r²SCAN with spin–orbit coupling, all from that structure and any moments, with no further search. Spin–orbit coupling is left out unless it's named. The interpolated bands were cut into sheets at a row of energies, for a thermal mean at 295 K, and Chambers's formula was summed over the electrons' semiclassical orbits on them, without magnetic breakdown. Except in any section on phonons, the scattering isn't calculated. Every state is assumed to have either the same mean free path λ or the same relaxation time, whose size then cancels from the weak-field Hall coefficient. In r²SCAN, PBEsol, LAK, HSE06 and r²SCAN with spin–orbit coupling the sheets are the program's coarser ones, since the run with the usual ones failed. The Hall tensors for assumed scattering in r²SCAN, PBEsol, LAK, HSE06 and r²SCAN with spin–orbit coupling, at 295 K, and any bands' parts of them, come instead from further runs, in which our own code summed the weak-field limit of Chambers's formula over the sheets' triangles, with no orbits. Those sheets were cut at the usual accuracy, though in PBEsol, LAK and HSE06 without the program's optional refinement.", "definitions": "The Hall tensor R is that of E = (R B) × J, and is negative for electrons. Its mean is a third of its trace. The Hall density is 1/|eR|, from that mean, and counts the carriers only for a single round pocket. ρλ is the resistivity times an equal path, and its mean is that of the mean conductivity. The Hall mobility is the size of the mean R over the mean resistivity, so in an anisotropic metal it mixes directions. It's left out where the anisotropy is extreme, or puts it above the mobility for every choice of axes. The ballistic conductance is per area of the named plane. x lies along a, y in the plane of a and b, and z at right angles to both.", "tests": "Our tests, as shares of a Hall tensor's largest component (or of 0.5e-10 m³/C, if that is more), for assumed scattering: in the main method, finer meshes and sheets moved about 4,000 metals' tensors at 0 K by a median 0.3%, about one in 100 by over 10%, and the worst by 56%. Our own sum over the triangles stands in for the orbits where the usual sheets failed, where ρλ differs over tenfold between directions, or where the tensors at 0 and 295 K lie very far apart. In PBEsol, VASP with BoltzTraP2 repeated 131 cells of up to 8 atoms within a median 2.5% for equal paths and 5% for equal times, though a tenth were over about 20% off, and the worst 73%. The finer settings moved the mean transverse magnetoresistance at 100 T nm by a median 0.3% of itself and up to 20%, where it's over 0.001%. HSE06's k-mesh is twice as coarse as the others', and neither it nor the phonons' meshes were tested.", "lab_check": "Our Hall coefficients missed their lab check, which was fixed beforehand for equal paths. In 15 nonmagnetic compounds at room temperature, two of them silicides and none an aluminide, the main method's differed from the measured ones by a median 59%, with one sign wrong, and 5 of 14 elements' signs were wrong too. For equal times the compounds' differed by 57%, with no sign wrong. With the phonons' own scattering they differed by 39%, with no sign wrong, in the 14 that gave a value. Most of the measurements are of films or were read off figures, and three doubtful ones were left out. Other studies of three of our worst misses, which we looked for only afterwards, differ from those used by up to tenfold and lie nearer to ours, so these figures may overstate our errors up to twofold.", "doubts": ["Some of these results are doubtful; see the notes after them."], "with_the_phonons'_scattering": "Its phonons weren't calculated, so its stability is unchecked too.", "Hall_coefficient_at_295_K_for_assumed_scattering_1e-10_m3_C": {"r²SCAN": {"equal_mean_free_paths": {"field along a": -3.0, "field along c": -4.42, "mean": -3.47}, "equal_relaxation_times": {"field along a": -2.01, "field along c": -4.63, "mean": -2.88}}, "PBEsol": {"equal_mean_free_paths": {"field along a": -2.15, "field along c": -4.75, "mean": -3.02}, "equal_relaxation_times": {"field along a": -1.9, "field along c": -4.68, "mean": -2.83}}, "LAK": {"equal_mean_free_paths": {"field along a": -4.22, "field along c": -4.08, "mean": -4.17}, "equal_relaxation_times": {"field along a": -2.5, "field along c": -4.67, "mean": -3.22}}, "HSE06": {"equal_mean_free_paths": {"field along a": -3.98, "field along c": -4.2, "mean": -4.05}, "equal_relaxation_times": {"field along a": -2.41, "field along c": -4.62, "mean": -3.15}}, "r²SCAN with spin–orbit coupling": {"equal_mean_free_paths": {"field along a": -3.1, "field along c": -5.32, "mean": -3.84}, "equal_relaxation_times": {"field along a": -1.77, "field along c": -4.88, "mean": -2.81}}}, "its_mean_for_equal_paths": {"sign": "All 5 methods with a value have it negative, though they share that assumption.", "range_across_methods_1e-10_m3_C": 1.15, "as_percent_of_their_mean_size": 31.0}, "from_that_mean": {"r²SCAN": {"sign": "as of electrons", "Hall_density_1e22_per_cm3": 1.8, "Hall_density_per_atom": 0.453, "Hall_mobility_for_each_nm_of_path_cm2_V_s": 1.93}, "PBEsol": {"sign": "as of electrons", "Hall_density_1e22_per_cm3": 2.07, "Hall_density_per_atom": 0.522, "Hall_mobility_for_each_nm_of_path_cm2_V_s": 1.69}, "LAK": {"sign": "as of electrons", "Hall_density_1e22_per_cm3": 1.5, "Hall_density_per_atom": 0.378, "Hall_mobility_for_each_nm_of_path_cm2_V_s": 2.32}, "HSE06": {"sign": "as of electrons", "Hall_density_1e22_per_cm3": 1.54, "Hall_density_per_atom": 0.388, "Hall_mobility_for_each_nm_of_path_cm2_V_s": 2.26}, "r²SCAN with spin–orbit coupling": {"sign": "as of electrons", "Hall_density_1e22_per_cm3": 1.62, "Hall_density_per_atom": 0.41, "Hall_mobility_for_each_nm_of_path_cm2_V_s": 2.09}}, "by_band_in_r²SCAN_for_equal_paths": {"about": "The bands near the Fermi level, upwards in energy, but for those with next to no part. Two that a screw axis sticks together on a face of the zone count as one.", "bands": [{"percent_of_the_conductivity": 2.4, "part_of_the_mean_Hall_coefficient_1e-10_m3_C": 1.75}, {"percent_of_the_conductivity": 47.6, "part_of_the_mean_Hall_coefficient_1e-10_m3_C": -1.11}, {"percent_of_the_conductivity": 24.8, "part_of_the_mean_Hall_coefficient_1e-10_m3_C": -3.21}, {"percent_of_the_conductivity": 15.5, "part_of_the_mean_Hall_coefficient_1e-10_m3_C": -0.549}, {"percent_of_the_conductivity": 9.7, "part_of_the_mean_Hall_coefficient_1e-10_m3_C": -0.353}]}, "magnetoresistance": {"about": "The rise of the resistivity in a field, in % and to no finer than 0.001, for equal paths. It depends only on the field times the path. A mean is over fields and currents along x, y and z. These values have no lab check.", "transverse_mean": {"r²SCAN": {"100 T nm": 3.4, "1000 T nm": 69.0}, "PBEsol": {"100 T nm": 3.8, "1000 T nm": 73.0}, "LAK": {"100 T nm": 3.0, "1000 T nm": 63.0}, "HSE06": {"100 T nm": 3.2, "1000 T nm": 65.0}, "r²SCAN with spin–orbit coupling": {"100 T nm": 3.3, "1000 T nm": 69.0}}, "longitudinal_mean": {"r²SCAN": {"100 T nm": 1.6, "1000 T nm": 23.0}, "PBEsol": {"100 T nm": 1.7, "1000 T nm": 24.0}, "LAK": {"100 T nm": 1.5, "1000 T nm": 21.0}, "HSE06": {"100 T nm": 1.5, "1000 T nm": 22.0}, "r²SCAN with spin–orbit coupling": {"100 T nm": 1.5, "1000 T nm": 22.0}}, "in_r²SCAN_at_100_T_nm": {"field along x": {"current along x": 1.3, "current along y": 2.6, "current along z": 5.4}, "field along y": {"current along x": 2.6, "current along y": 1.3, "current along z": 5.4}, "field along z": {"current along x": 2.3, "current along y": 2.3, "current along z": 2.2}}}, "Fermi_surface": {"r²SCAN": {"rho_lambda_1e-16_ohm_m2": {"along a": 14.6, "along c": 33.9, "mean": 18.0}, "mean_speed_1e5_m_s": 7.55, "ballistic_conductance_1e15_S_m2": {"(001)": 0.277, "(100)": 0.461, "(110)": 0.482, "(101)": 0.45, "(111)": 0.47}}, "PBEsol": {"rho_lambda_1e-16_ohm_m2": {"along a": 14.5, "along c": 33.6, "mean": 17.9}, "mean_speed_1e5_m_s": 7.03, "ballistic_conductance_1e15_S_m2": {"(001)": 0.28, "(100)": 0.464, "(110)": 0.486, "(101)": 0.453, "(111)": 0.474}}, "LAK": {"rho_lambda_1e-16_ohm_m2": {"along a": 14.6, "along c": 33.4, "mean": 18.0}, "mean_speed_1e5_m_s": 7.75, "ballistic_conductance_1e15_S_m2": {"(001)": 0.275, "(100)": 0.46, "(110)": 0.482, "(101)": 0.449, "(111)": 0.469}}, "HSE06": {"rho_lambda_1e-16_ohm_m2": {"along a": 14.6, "along c": 33.1, "mean": 18.0}, "mean_speed_1e5_m_s": 8.62, "ballistic_conductance_1e15_S_m2": {"(001)": 0.284, "(100)": 0.461, "(110)": 0.483, "(101)": 0.45, "(111)": 0.47}}, "r²SCAN with spin–orbit coupling": {"rho_lambda_1e-16_ohm_m2": {"along a": 14.9, "along c": 34.8, "mean": 18.4}, "mean_speed_1e5_m_s": 7.34, "ballistic_conductance_1e15_S_m2": {"(001)": 0.269, "(100)": 0.451, "(110)": 0.473, "(101)": 0.44, "(111)": 0.461}}}, "at_0_K": {"Hall_coefficient_1e-10_m3_C": {"r²SCAN": {"equal_mean_free_paths": {"field along a": -4.68, "field along c": -4.59, "mean": -4.65}, "equal_relaxation_times": {"field along a": -2.51, "field along c": -4.75, "mean": -3.26}}}, "largest_change_of_a_component_with_finer_meshes_and_sheets_in_r²SCAN": {"equal_mean_free_paths": {"1e-10_m3_C": 0.009, "percent_of_the_largest_component": 0.2}, "equal_relaxation_times": {"1e-10_m3_C": 0.015, "percent_of_the_largest_component": 0.3}}}, "copper_calculated_likewise": {"Hall_coefficient_at_295_K_1e-10_m3_C": {"with_the_phonons'_scattering": {"r²SCAN": -0.399, "PBEsol": -0.389, "RPBE": -0.477}, "equal_mean_free_paths": {"r²SCAN": -0.357, "PBEsol": -0.358, "LAK": -0.35, "HSE06": -0.375}, "equal_relaxation_times": {"r²SCAN": -0.452, "PBEsol": -0.453, "LAK": -0.444, "HSE06": -0.472}}, "transverse_magnetoresistance_at_100_T_nm_percent": {"r²SCAN": 0.027, "PBEsol": 0.027, "LAK": 0.027, "HSE06": 0.028}}, "structure_in_r²SCAN": {"conventional_cell": {"lengths_A": [4.7247, 4.7247, 12.4275], "angles_deg": [90.0, 90.0, 90.0]}, "primitive_vectors_A": [[4.7247, 0.0, 0.0], [0.0, 4.7247, 0.0], [0.0, 0.0, 12.4275]], "fractional_sites": [["La", 0.0, 0.0, 0.3057], ["La", 0.0, 0.0, 0.6943], ["Rh", 0.0, 0.0, 0.0], ["In", 0.0, 0.5, 0.5], ["In", 0.5, 0.0, 0.5], ["In", 0.5, 0.5, 0.305], ["In", 0.5, 0.5, 0.695], ["In", 0.0, 0.5, 0.1178], ["In", 0.5, 0.0, 0.1178], ["In", 0.0, 0.5, 0.8822], ["In", 0.5, 0.0, 0.8822]]}, "notes_on_the_results": {"doubts": ["In r²SCAN its ρλ differs 2.3-fold between directions, so a polycrystal's Hall coefficient can lie far from this mean."]}, "run_times": ["r²SCAN relaxation of the crystal, with a search for lower electronic states, in our DFT code (11 atoms): 159 s on 32 vCPUs (Intel Xeon).", "r²SCAN Fermi sheets at 295 K, with their orbits in a magnetic field, in our DFT code, in which at least one calculation stopped for want of memory: 74 s on 16 vCPUs (Intel Xeon).", "r²SCAN Fermi sheets at 295 K, with their orbits in a magnetic field, in our DFT code (11 atoms): 95 s on 16 vCPUs (AMD EPYC).", "r²SCAN Fermi sheets at 0 K, with their orbits in a magnetic field, in our DFT code, 2 runs (11 atoms): 24 to 118 s each on 16 vCPUs (AMD EPYC 9755, Intel Xeon).", "PBEsol Fermi sheets at 295 K, with their orbits in a magnetic field, in our DFT code, in which at least one calculation stopped for want of memory: 98 s on 16 vCPUs (Intel Xeon).", "PBEsol Fermi sheets at 295 K, with their orbits in a magnetic field, in our DFT code (11 atoms): 70 s on 16 vCPUs (Intel Xeon).", "LAK Fermi sheets at 295 K, with their orbits in a magnetic field, in our DFT code, in which at least one calculation stopped for want of memory: 72 s on 16 vCPUs (Intel Xeon).", "LAK Fermi sheets at 295 K, with their orbits in a magnetic field, in our DFT code (11 atoms): 53 s on 16 vCPUs (AMD EPYC).", "HSE06 Fermi sheets at 295 K, with their orbits in a magnetic field, in our DFT code, in which at least one calculation stopped for want of memory: 348 s on 16 vCPUs (Intel Xeon).", "HSE06 Fermi sheets at 295 K, with their orbits in a magnetic field, in our DFT code (11 atoms): 56 s on 16 vCPUs (AMD EPYC).", "r²SCAN with spin–orbit coupling Fermi sheets at 295 K, with their orbits in a magnetic field, in our DFT code, in which at least one calculation stopped for want of memory: 422 s on 16 vCPUs (Intel Xeon).", "r²SCAN with spin–orbit coupling Fermi sheets at 295 K, with their orbits in a magnetic field, in our DFT code (11 atoms): 84 s on 16 vCPUs (AMD EPYC).", "r²SCAN Fermi sheets at 295 K, for the sum over their triangles, in our DFT code (11 atoms): 221 s on 16 vCPUs (AMD EPYC).", "PBEsol Fermi sheets at 295 K, for the sum over their triangles, in our DFT code (11 atoms): 34 s on 16 vCPUs (Intel Xeon).", "LAK Fermi sheets at 295 K, for the sum over their triangles, in our DFT code (11 atoms): 34 s on 16 vCPUs (AMD EPYC).", "HSE06 Fermi sheets at 295 K, for the sum over their triangles, in our DFT code (11 atoms): 62 s on 16 vCPUs (AMD EPYC).", "r²SCAN with spin–orbit coupling Fermi sheets at 295 K, for the sum over their triangles, in our DFT code, 2 runs (11 atoms): 104 to 700 s each on 16 vCPUs (AMD EPYC, Intel Xeon)."]}